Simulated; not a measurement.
{"formula": "Li8CuN3", "space_group": "C2/m", "property": "effective masses", "method": {"name": "r²SCAN without spin–orbit coupling or phonons, as the bare bands' conductivity masses, averaged over each edge's carriers at 300 K", "program": "The DFT code and BoltzTraP2 26.3.1"}, "notes": ["A carrier's mass is the harmonic mean over directions.", "The distance to the next band is the least at one k-point, among the states within 0.1 eV of the edge.", "Coordinates of k are in the reciprocal axes of the conventional cell."], "caution": "Some of these results are doubtful; see the notes after them.", "values": {"electron_mass_mₑ": 0.32, "electron_masses_by_direction_mₑ": {"along b": 0.28, "along [101]": 0.29, "at 17° from [10−1]": 0.43}, "electron_density_of_states_mass_mₑ": 0.67, "effective_density_of_conduction_states_at_300_K_per_cm3": 1.4e+19, "conduction_bottom_at": "zone-boundary point k = (0.5, 0.5, 0)", "distance_to_the_next_conduction_band_eV": 1.22, "hole_mass_mₑ": 2.0, "hole_masses_by_direction_mₑ": {"along b": 1.3, "at 16° from a": 2.3, "at 16° from the normal to the ab plane": 3.3}, "hole_density_of_states_mass_mₑ": 2.2, "effective_density_of_valence_states_at_300_K_per_cm3": 7.9e+19, "valence_top_at": "zone-boundary point k = (1, 0, −0.5)", "distance_to_the_next_valence_band_eV": 0.01}, "structure": {"cell": {"a": 9.814, "b": 3.625, "c": 7.311, "beta": 98.74}, "sites": [["Li", "4i", 0.0339, 0, 0.3711], ["Li", "4i", 0.3038, 0, 0.9746], ["Li", "4i", 0.3267, 0, 0.3366], ["Li", "4i", 0.3887, 0, 0.7212], ["Cu", "2a", 0, 0, 0], ["N", "2d", 0, 0.5, 0.5], ["N", "4i", 0.1631, 0, 0.1644]], "relaxed_in": "r²SCAN", "starting_structure": "a calculated one from the Alexandria database"}, "ground_state": {"method": "r²SCAN", "program": "dft", "energy_above_hull_meV_per_atom": 0, "magnetic_order": "none"}, "notes_on_the_results": {"notes": ["The gap of these bands, 0.70 eV, is well under HSE06's with spin–orbit coupling, 1.40, so a light band's mass is probably too light.", "The remaining notes are on the crystal's structure and ground state.", "At its size, the gap in r²SCAN is typically 20 to 40% too narrow, by our tests, and can be under half the real one."], "on_the_method": {"known_error": "These bands' gap is far from HSE06's, which our tests don't cover, and a light band's mass can then be off by a factor of two or more."}}, "run_times": {"this_property": ["r²SCAN single point with band energies, 5 runs (12 atoms, 200 k-points): from 6 s (bands at 124 k-points) to 12 s (bands at 262 k-points) on 16 vCPUs, summing to 45 s.", "BoltzTraP2, band interpolation and Boltzmann transport (12 atoms, 3 bands, 625 irreducible k-points): 9 s on 4 vCPUs (AMD EPYC).", "Together these used 13 vCPU-minutes."]}}